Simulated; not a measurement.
{"formula": "MnCrNbTe4", "space_group": "Cm", "property": "electric field gradients and quadrupole couplings", "method": {"name": "r²SCAN", "program": "dft", "known_error": "In our tests on 74 crystals, none a known magnet or with a U, 83 quadrupole couplings lay typically 10% from the measured ones, but small ones can be far off, and in four salts with nearly degenerate d orbitals Fe's Mössbauer splittings were mostly 1.6 to 3 times too large."}, "notes": ["The gradients are for atoms at rest. Vzz is the tensor's principal value of largest size. A coupling is the size of eQVzz/h, for the isotope's tabulated quadrupole moment Q (Stone, IAEA, INDC(NDS)-0833, 2021). A site's number counts its element's sites in the structure's order.", "Spin–orbit coupling is left out, which can move the gradients at and beside Te. In our tests it moved some heavy elements' by next to nothing, and Bi's in Bi₂Se₃ by over half.", "The gradients are those of the magnetic state, whose order, uneven filling of the orbitals or slight distortion can give a site a gradient or an asymmetry that the structure's symmetry forbids. Where it makes a site's atoms differ, the largest is given. An NQR line leaves out the hyperfine field of that order, which would split it.", "The remaining notes are on the crystal's structure and ground state.", "r²SCAN can give a metal moments that are too large, or that the real one lacks, and can choose the wrong order."], "caution": "Some of these results are doubtful; see the notes after them.", "structure": {"cell": {"a": 14.67, "b": 3.956, "c": 6.97, "beta": 118.26}, "sites": [["Mn", "2a", 0, 0, 0], ["Cr", "2a", 0.2628, 0, 0.3004], ["Nb", "2a", 0.7599, 0, 0.7363], ["Te", "2a", 0.1245, 0, 0.4608], ["Te", "2a", 0.3715, 0, 0.0582], ["Te", "2a", 0.6452, 0, -0.0043], ["Te", "2a", 0.8932, 0, 0.55]], "relaxed_in": "r²SCAN", "starting_structure": "a calculated one from the Open Quantum Materials Database"}, "values": {"sites": {"Mn": {"Vzz_1e21_V_per_m2": -2.34, "asymmetry": 0.88, "isotope": "55Mn", "quadrupole_coupling_size_MHz": 18.7, "highest_NQR_line_MHz": 5.05}, "Cr": {"Vzz_1e21_V_per_m2": 0.98, "asymmetry": 0.09, "isotope": "53Cr", "quadrupole_coupling_size_MHz": 3.57, "highest_NQR_line_MHz": 1.79}, "Nb": {"Vzz_1e21_V_per_m2": -4.35, "asymmetry": 0.8, "Vzz_axis": "along a", "isotope": "93Nb", "quadrupole_coupling_size_MHz": 33.6, "highest_NQR_line_MHz": 5.3}, "Te1": {"Vzz_1e21_V_per_m2": 10.1, "asymmetry": 0.34}, "Te2": {"Vzz_1e21_V_per_m2": -8.69, "asymmetry": 0.26}, "Te3": {"Vzz_1e21_V_per_m2": 7.29, "asymmetry": 0.68}, "Te4": {"Vzz_1e21_V_per_m2": 10.5, "asymmetry": 0.86}}}, "ground_state": {"method": "r²SCAN", "program": "dft", "energy_above_hull_meV_per_atom": 92, "magnetic_order": "antiferromagnetic"}, "notes_on_the_results": {"notes": ["By Löwdin's projections, Nb's d orbitals hold 4.27 electrons, and dxy + dx²−y² − (dxz + dyz)/2 − dz² is −0.23, with z along the axis of Vzz. These counts move charge from anions to cations, so they compare only between sites with like neighbours, and to about 0.03 electron. A positive imbalance makes Vzz more positive, but uneven p orbitals, which aren't counted, often outweigh it.", "At Mn, Cr, Te1, Te2, Te3 and Te4, a coarser mesh of k-points may change the gradient by up to a quarter, or by 0.04 × 10²¹ V/m² where it is small.", "Where the asymmetry is near 1, Vzz's sign and axis say little."]}, "run_times": {"this_property": ["r²SCAN single point with electric field gradients, 2 runs (14 atoms, spin-polarised): 64 s (300 k-points) and 2.5 min (640 k-points) on 16 vCPUs (AMD EPYC).", "r²SCAN single point (14 atoms, 320 k-points, spin-polarised): 96 s on 16 vCPUs (AMD EPYC).", "Together these used 83 vCPU-minutes."]}}